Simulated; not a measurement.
{"formula": "Gd2O2(CO3)", "space_group": "Ama2", "property": "Mössbauer parameters", "of": {"nucleus": "155Gd"}, "method": {"name": "r²SCAN", "program": "dft", "known_error": "In our tests its isomer shifts missed 17 measured ones by 0.02 mm/s on average, of a range of 0.7."}, "notes": ["The parameters are for atoms at rest. Velocities are for the γ ray of 86.5 keV. The coupling is eQVzz, for the ground level's tabulated quadrupole moment Q of +1270 mb (Stone, IAEA, INDC(NDS)-0833, 2021).", "The isomer shift is against a source in SmPd₃, from the density at the nucleus by a straight line that is fitted to the measured shifts of 17 sites. Thirteen of those sites are in closely related silicides, and none is in an oxide. In our tests on three metals, Vzz was 0.4 to 1.6 times the measured one.", "Spin–orbit coupling is left out, which can move the gradients at and beside Gd. In our tests it moved some heavy elements' by next to nothing, and Bi's in Bi₂Se₃ by over half.", "The gradients are those of the magnetic state, whose order, uneven filling of the orbitals or slight distortion can give a site a gradient or an asymmetry that the structure's symmetry forbids.", "The remaining notes are on the crystal's structure and ground state.", "The gap in r²SCAN is typically 20 to 30% too narrow, by our tests.", "r²SCAN can choose the wrong magnetic order, or give one to a crystal that really has none."], "values": {"sites": {"Gd": {"isomer_shift_mm_per_s": 0.56, "quadrupole_coupling_mm_per_s": -3.08, "Vzz_1e21_V_per_m2": -7.0, "asymmetry": 0.33, "Vzz_axis": "towards a neighbouring O"}}}, "structure": {"cell": {"a": 15.332, "b": 6.688, "c": 3.951}, "sites": [["Gd", "8c", 0.0938, 0.1674, 0], ["C", "4b", 0.25, 0.0359, 0.3878], ["O", "4b", 0.25, 0.1254, 0.1043], ["O", "8c", 0.0573, 0.3318, 0.5024], ["O", "8c", 0.1757, 0.4932, 0.0225]], "relaxed_in": "r²SCAN", "starting_structure": "a guess, made by putting other elements into another crystal's structure, and relaxing or resizing it with learned potentials"}, "ground_state": {"method": "r²SCAN", "program": "dft", "energy_above_hull_meV_per_atom": 0, "magnetic_order": "antiferromagnetic"}, "notes_on_the_results": {"notes": ["No hyperfine field is given, since in our tests at Eu and Gd its contact part was 3 to 8 times the whole measured field."]}, "run_times": {"this_property": ["r²SCAN single point with electric field gradients (16 atoms, 200 k-points, spin-polarised): 92 s on 16 vCPUs (Intel Xeon)."]}}